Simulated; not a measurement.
{"formula": "Mg3Pd3Zn2", "space_group": "Immm", "property": "electric field gradients and quadrupole couplings", "method": {"name": "r²SCAN", "program": "our DFT code", "known_error": "In our tests on 74 crystals, 83 quadrupole couplings of various elements lay typically 10% from the measured ones, and within 25% four times in five, though small ones can be far off."}, "notes": ["The gradients are for atoms at rest. Vzz is the tensor's principal value of largest size. A coupling is the size of eQVzz/h, for the isotope's tabulated quadrupole moment Q (Stone, IAEA, INDC(NDS)-0833, 2021). A site's number counts its element's sites in the structure's order."], "caution": "Some of these results are doubtful; see the notes after them.", "values": {"sites": {"Mg1": {"Vzz_1e21_V_per_m2": -0.47, "asymmetry": 0.41, "isotope": "25Mg", "quadrupole_coupling_size_MHz": 2.24, "highest_NQR_line_MHz": 0.652}, "Mg2": {"Vzz_1e21_V_per_m2": 0.94, "asymmetry": 0.45, "isotope": "25Mg", "quadrupole_coupling_size_MHz": 4.52, "highest_NQR_line_MHz": 1.31}, "Pd1": {"Vzz_1e21_V_per_m2": 5.67, "asymmetry": 0.44, "isotope": "105Pd", "quadrupole_coupling_size_MHz": 90.5, "highest_NQR_line_MHz": 26.2}, "Pd2": {"Vzz_1e21_V_per_m2": -3.79, "asymmetry": 0.54, "isotope": "105Pd", "quadrupole_coupling_size_MHz": 60.5, "highest_NQR_line_MHz": 17.3}, "Zn": {"Vzz_1e21_V_per_m2": -2.4, "asymmetry": 0.16, "Vzz_axis": "along c", "isotope": "67Zn", "quadrupole_coupling_size_MHz": 7.09, "highest_NQR_line_MHz": 2.12}}}, "structure": {"cell": {"a": 3.521, "b": 4.123, "c": 16.914}, "sites": [["Mg", "2a", 0, 0, 0], ["Mg", "4j", 0.5, 0, 0.3754], ["Pd", "2c", 0.5, 0.5, 0], ["Pd", "4j", 0.5, 0, 0.133], ["Zn", "4i", 0, 0, 0.2487]], "relaxed_in": "r²SCAN", "starting_structure": "a calculated one from the Alexandria database"}, "ground_state": {"method": "r²SCAN", "program": "our DFT code", "energy_above_hull_meV_per_atom": 22, "magnetic_order": "none"}, "notes_on_the_results": {"notes": ["The gradient at Pd1 and Pd2 is what is left of large parts that cancel. In our repeats of gradients over 0.3 × 10²¹ V/m² that passed our other checks, our DFT code's and VASP's sizes differed by over a quarter at 3 of 36 sites of Pd and 12 of 55 of Pt.", "At Mg1, Mg2, Pd1 and Pd2, a coarser mesh of k-points may change the gradient by up to a quarter, or by 0.04 × 10²¹ V/m² where it is small."]}, "run_times": {"this_property": ["Our DFT code, r²SCAN single point with electric field gradients, 2 runs (8 atoms): 10 s (1,620 k-points) and 25 s (3,456 k-points) on 16 vCPUs (AMD EPYC)."]}}